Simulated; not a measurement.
{"formula": "Cr2VSe4", "space_group": "C2/m", "property": "infrared spectrum", "method": {"name": "r²SCAN, from the harmonic vibrations at Γ and the Born charges, with those charges from Berry phases, and with the electronic permittivity in HSE06", "program": "dft", "known_error": "In our tests of r²SCAN on 200 measured infrared and Raman lines of 41 crystals, half of the frequencies were within 1.6% and nine in ten within 7%, soft ones worst, but no intensity was compared with a measurement; none of those tests was on a magnet."}, "notes": ["In our tests HSE06's electronic permittivity was 5% below the measured one in MnO, and 7 to 25% below PBEsol+U's in four oxides.", "By symmetry, the optical modes are 6Ag + 3Bg, seen in Raman spectra alone; and 3Au + 6Bu, seen in infrared spectra alone.", "Only a few kinds of bond are examined in naming a mode's motion, so it may also stretch others.", "The magnetic order has less symmetry than the atoms, and the modes are averaged over its domains, so any splitting that it causes is left out.", "The lines are at their harmonic, transverse frequencies. Stability away from Γ wasn't calculated. Intensities are areas, averaged over directions and for a mole of the formula as it's written. A relative one has the largest as 100, and is null where symmetry forbids the line. Brackets give the direction of the field that is absorbed. Only the main shares of the kinetic energy are given.", "The remaining notes are on the crystal's structure and ground state.", "r²SCAN can choose the wrong magnetic order, or give one to a crystal that really has none."], "caution": "The crystal's structure or ground state is in some doubt; see the notes after the results.", "structure": {"cell": {"a": 13.459, "b": 3.613, "c": 6.381, "beta": 117.82}, "sites": [["Cr", "4i", 0.2546, 0, 0.271], ["V", "2a", 0, 0, 0], ["Se", "4i", 0.1268, 0, 0.4579], ["Se", "4i", 0.367, 0, 0.0338]], "relaxed_in": "r²SCAN", "starting_structure": "a calculated one from the Open Quantum Materials Database"}, "values": {"infrared_active_lines": 9, "strongest_line_cm-1": 259, "its_intensity_km_per_mol": 359, "total_intensity_km_per_mol": 1044, "highest_polar_longitudinal_frequency_cm-1": 296, "lines": [{"frequency_cm-1": 113, "symmetry": "Ag", "relative_intensity": null, "raman_active": true, "kinetic_energy": "Se 84%, Cr 16%"}, {"frequency_cm-1": 116, "symmetry": "Bg", "relative_intensity": null, "raman_active": true, "kinetic_energy": "Se 73%, Cr 27%"}, {"frequency_cm-1": 134, "symmetry": "Bu (⊥ b)", "relative_intensity": 0, "raman_active": false, "kinetic_energy": "Se 82%, V 16%"}, {"frequency_cm-1": 135, "symmetry": "Au (∥ b)", "relative_intensity": 14, "raman_active": false, "kinetic_energy": "Se 72%, V 19%"}, {"frequency_cm-1": 145, "symmetry": "Ag", "relative_intensity": null, "raman_active": true, "kinetic_energy": "Se 77%, Cr 23%"}, {"frequency_cm-1": 166, "symmetry": "Bu (⊥ b)", "relative_intensity": 13, "raman_active": false, "kinetic_energy": "Se 66%, V 34%"}, {"frequency_cm-1": 166, "symmetry": "Bg", "relative_intensity": null, "raman_active": true, "kinetic_energy": "Se 100%"}, {"frequency_cm-1": 179, "symmetry": "Ag", "relative_intensity": null, "raman_active": true, "kinetic_energy": "Se 93%"}, {"frequency_cm-1": 194, "symmetry": "Ag", "relative_intensity": null, "raman_active": true, "kinetic_energy": "Se 90%"}, {"frequency_cm-1": 207, "symmetry": "Bu (⊥ b)", "relative_intensity": 37, "raman_active": false, "kinetic_energy": "V 49%, Cr 40%", "motion": "stretches V–Se and Cr–Se"}, {"frequency_cm-1": 214, "symmetry": "Au (∥ b)", "relative_intensity": 0, "raman_active": false, "kinetic_energy": "V 64%, Se 28%", "motion": "stretches V–Se"}, {"frequency_cm-1": 229, "symmetry": "Bu (⊥ b)", "relative_intensity": 19, "raman_active": false, "kinetic_energy": "V 50%, Se 49%", "motion": "stretches V–Se"}, {"frequency_cm-1": 244, "symmetry": "Ag", "relative_intensity": null, "raman_active": true, "kinetic_energy": "Cr 66%, Se 34%", "motion": "stretches Cr–Se"}, {"frequency_cm-1": 247, "symmetry": "Bg", "relative_intensity": null, "raman_active": true, "kinetic_energy": "Cr 73%, Se 27%", "motion": "stretches Cr–Se"}, {"frequency_cm-1": 259, "symmetry": "Au (∥ b)", "relative_intensity": 100, "raman_active": false, "kinetic_energy": "Cr 60%, Se 33%", "motion": "stretches Cr–Se"}, {"frequency_cm-1": 267, "symmetry": "Bu (⊥ b)", "relative_intensity": 65, "raman_active": false, "kinetic_energy": "Cr 53%, Se 29%, V 18%", "motion": "stretches Cr–Se"}, {"frequency_cm-1": 279, "symmetry": "Ag", "relative_intensity": null, "raman_active": true, "kinetic_energy": "Cr 78%, Se 22%", "motion": "stretches Cr–Se"}, {"frequency_cm-1": 285, "symmetry": "Bu (⊥ b)", "relative_intensity": 41, "raman_active": false, "kinetic_energy": "Cr 59%, Se 30%", "motion": "stretches Cr–Se"}]}, "ground_state": {"method": "r²SCAN", "program": "dft", "energy_above_hull_meV_per_atom": 0, "magnetic_order": "antiferromagnetic"}, "notes_on_the_results": {"notes": ["The Born charges, as means over directions and each element's atoms, are 2.41 for Cr, 0.65 for V and −1.37 for Se. A line's dipole needn't follow from the mean Born charges, since their principal values run from 1.73 to 2.77 for Cr, from −0.18 to 1.70 for V and from −1.93 to −0.93 for Se.", "The remaining notes are on the crystal's structure and ground state.", "In its magnetic order, a distortion strains the crystal by up to 0.3% and shifts atoms by up to 0.03 Å, which is averaged out in the structure that is given.", "Without a U, the gap in r²SCAN of a compound with moments on an open d shell can be several times too narrow."]}, "run_times": {"this_property": ["r²SCAN finite-difference Γ-point phonons with their ground state (14 atoms, 180 k-points, spin-polarised): 19 min on 16 vCPUs (Intel Xeon).", "r²SCAN single point with Berry-phase polarisation, 22 runs (14 atoms, 180 k-points, spin-polarised): 23 to 98 s each on 16 vCPUs, summing to 23 min.", "HSE06 single point (14 atoms, 36 k-points, spin-polarised): 46 s on 16 vCPUs (AMD EPYC).", "HSE06 DFPT permittivity and Born charges with their ground state (14 atoms, 36 k-points, further k-points of its own for the field's response, spin-polarised): 18 min on 32 vCPUs (AMD EPYC).", "Together these used 21 vCPU-hours."]}}